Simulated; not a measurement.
{"formula": "MnSn(BO3)2", "space_group": "R-3", "property": "lattice thermal conductivity", "of": {"temperature_K": 600}, "method": {"name": "the phonons' Boltzmann equation with three-phonon, four-phonon and isotope scattering but none by spins, and wave-like tunnelling between branches, on forces from r²SCAN+U", "program": "The DFT code, phono3py 4.13 and FourPhonon 1.3, with our own scripts for the force constants", "known_error": "In our test of r²SCAN near 300 K on 44 crystals that are bonded in three dimensions, it lay typically 13% above single crystals' measured values and 50% above polycrystals', and one in ten was off by a factor of 2. None of those was a metal or a magnet, or held hydrogen."}, "notes": ["The conductivity is a mean over directions, for the perfect lattice as it is at 0 K, whether or not that survives to this temperature.", "The force constants were fitted to the forces in 70 randomly displaced supercells, with Born charges found by perturbation theory with PBEsol+U, on the crystal as relaxed in that, with a U of 3.9 eV on Mn.", "The strongest bonds set the cubic forces' share, which says little of a loosely held atom.", "The carriers' medians are weighted by the heat that each mode carries, and that of the free path needn't be the product of the other two. These medians follow whichever modes still carry the heat, so more scattering can raise them.", "Branches are counted from the lowest at each wavevector.", "The phonons' mesh has 1,089 wavevectors, and a listed mode's share of the heat is that of all its equivalent wavevectors together. The modes nearest Γ also stand for the longer waves that the mesh misses, so their shares, and those of the lowest frequencies, depend on the mesh.", "Tunnelling between branches is in the conductivity, and is left out of the shares of the heat and of the medians.", "The grains' walls are taken to scatter every phonon. The values by axis within one grain have the bulk crystal's tunnelling.", "The heat capacity and the diffusivity too are the vibrations' alone.", "Wavevectors q are in the reciprocal axes of the conventional cell.", "The values leave out spin–orbit coupling.", "The remaining notes are on the crystal's structure and ground state.", "In our tests on oxides of divalent Mn or Ni, the gap in r²SCAN with a U was mostly too narrow, by up to 1.8 eV.", "r²SCAN+U can choose the wrong magnetic order, or give one to a crystal that really has none."], "structure": {"cell": {"a": 4.784, "c": 15.337}, "sites": [["Mn", "3a", 0, 0, 0], ["Sn", "3b", 0, 0, 0.5], ["B", "6c", 0, 0, 0.2449], ["O", "18f", 0.0132, 0.2941, 0.2459]], "relaxed_in": "r²SCAN+U (U = 1.7 eV on Mn)", "starting_structure": "a measured one from the Crystallography Open Database"}, "values": {"conductivity_W_per_m_K": 5.3, "conductivity_by_axis_W_per_m_K": {"a": 6.1, "b": 6.1, "c": 3.9}, "isotopically_pure_conductivity_W_per_m_K": 5.5, "conductivity_in_100_nm_grains_W_per_m_K": 4.1, "conductivity_by_axis_within_one_100_nm_grain_W_per_m_K": {"a": 4.7, "b": 4.7, "c": 2.8}, "frequency_below_which_heat_is_carried_in_100_nm_grains_cm-1": {"50%": 101, "90%": 257}, "percent_of_heat_by_the_lowest_three_branches_in_100_nm_grains": 79, "lattice_thermal_diffusivity_mm2_per_s": 1.5, "isochoric_heat_capacity_MJ_per_m3_K": 3.46, "heat_carriers": {"median_free_path_nm": 20, "median_speed_km_per_s": 3.6, "median_lifetime_ps": 4.8, "percent_of_heat_capacity_that_carries_half_the_heat": 0.83}, "frequency_below_which_heat_is_carried_cm-1": {"50%": 87, "90%": 219}, "percent_of_heat_by_frequency_cm-1": {"0 to 50": 20, "50 to 100": 39, "100 to 150": 24, "150 to 200": 5, "200 to 250": 4, "250 to 300": 3, "300 to 350": 0, "over 350": 5}, "percent_of_heat_by_branch": {"1": 23, "2": 31, "3": 29, "4": 2, "5": 2, "6": 1, "7 to 30": 11}, "modes_that_carry_the_most_heat": [{"branch": 3, "at": "q = (1/11, 0, 0)", "equivalent_wavevectors": 6, "frequency_cm-1": 60, "speed_km_per_s": 8.0, "lifetime_ps": 13, "percent_of_heat": 6.6}, {"branch": 2, "at": "q = (1/11, 0, 0)", "equivalent_wavevectors": 6, "frequency_cm-1": 33, "speed_km_per_s": 4.6, "lifetime_ps": 28, "percent_of_heat": 4.6}, {"branch": 3, "at": "q = (0, 0, 1/3)", "equivalent_wavevectors": 2, "frequency_cm-1": 44, "speed_km_per_s": 6.0, "lifetime_ps": 36, "percent_of_heat": 3.9}, {"branch": 2, "at": "q = (1/11, 0, 1/3)", "equivalent_wavevectors": 6, "frequency_cm-1": 38, "speed_km_per_s": 3.7, "lifetime_ps": 37, "percent_of_heat": 3.5}, {"branch": 1, "at": "q = (0, 1/11, 1/3)", "equivalent_wavevectors": 6, "frequency_cm-1": 40, "speed_km_per_s": 3.8, "lifetime_ps": 26, "percent_of_heat": 2.7}, {"branch": 3, "at": "q = (0, 1/11, 1/3)", "equivalent_wavevectors": 6, "frequency_cm-1": 68, "speed_km_per_s": 6.6, "lifetime_ps": 7.9, "percent_of_heat": 2.4}, {"branch": 1, "at": "q = (1/11, 0, 1/3)", "equivalent_wavevectors": 6, "frequency_cm-1": 36, "speed_km_per_s": 3.7, "lifetime_ps": 19, "percent_of_heat": 1.8}, {"branch": 3, "at": "q = (1/11, 1/11, 0)", "equivalent_wavevectors": 6, "frequency_cm-1": 101, "speed_km_per_s": 7.2, "lifetime_ps": 5.0, "percent_of_heat": 1.6}], "heat_capacity_weighted_anharmonic_linewidth_percent_of_frequency": 2.5, "cubic_forces_at_classical_thermal_displacements_percent_of_harmonic": 19, "four_phonon_percent_of_heat_carrying_phonons_scattering": 9, "tunnelling_percent_of_conductivity": 7}, "ground_state": {"method": "r²SCAN+U", "program": "dft", "energy_above_hull_meV_per_atom": 0, "magnetic_order": "antiferromagnetic"}, "notes_on_the_results": {"notes": ["The forces are those of the antiferromagnetic state that was calculated, at 0 K. Its spins then have less symmetry than the crystal, so the fit averages the force constants over their domains, and misses the harmonic forces by 0.6%. Heat that the spins carry is left out, and so is their scattering of phonons. That scattering would lower the lattice's part, above all where the spins are disordered. In our test at 300 K, MnF₂, MnO and MnTe, and NiO and Fe₂O₃ with a U, came out at 0.7 to 1.4 times their measured conductivities, but Cr₂O₃ at 3.4 times.", "The conductivity would be 9% higher without four-phonon scattering, and 1% higher in the relaxation-time approximation.", "Our own correction for the longest sound waves, which phono3py's mesh samples poorly, gives 12% of the conductivity.", "Tunnelling isn't calculated again for the mean values without four-phonon scattering, with one isotope of each element and in grains, but is held at 0.40 W/(m K).", "By the fitted force constants, the lowest optical mode at Γ is 174 cm⁻¹, moving the atoms mostly perpendicular to c, with 60% of its kinetic energy on Mn, 21% on O and 17% on Sn; and the lowest mode of the waves that double the cell, at q = (0, 0, 3/2), is 87 cm⁻¹, moving the atoms mostly perpendicular to c, with 59% of its kinetic energy on Sn and 33% on O.", "A separate calculation of its harmonic spectrum, by frozen waves, found no imaginary mode at its own wavevectors."]}, "run_times": {"this_property": ["Drawing of randomly displaced supercells: 2 s on 4 vCPUs (Intel Xeon).", "r²SCAN+U single point, 74 runs (spin-polarised): from 12 s (60 atoms, 6 k-points) to 88 s (100 atoms, 2×2×2 k-mesh) on 16 vCPUs, summing to 33 min.", "PBEsol+U single point (20 atoms, 48 k-points, spin-polarised): 11 s on 4 vCPUs (AMD EPYC).", "PBEsol+U single point (20 atoms, 200 k-points, spin-polarised): 13 s on 16 vCPUs (AMD EPYC).", "PBEsol+U relaxation (20 atoms, 48 k-points, spin-polarised, 6 steps): 9 s on 16 vCPUs (AMD EPYC).", "PBEsol+U single point with band energies, 2 runs (20 atoms, 200 k-points, spin-polarised): 21 s (bands at 186 k-points) and 21 s (bands at 22 k-points) on 16 vCPUs (AMD EPYC).", "PBEsol+U DFPT permittivity and Born charges with their ground state (20 atoms, 72 k-points, 288-point k-mesh for the field's response in a reduced basis, spin-polarised): 11 min on 16 vCPUs (AMD EPYC).", "phono3py and FourPhonon, phonon Boltzmann transport with three-phonon scattering and randomly sampled four-phonon processes, after a fit of force constants to given forces (10 atoms, 1,089 three-phonon q-points): 4.0 min on 16 vCPUs (AMD EPYC).", "Together these used 13 vCPU-hours."]}}